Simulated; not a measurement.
{"property": "binding of a point defect to a dislocation", "host": "Ge", "host_structure": "diamond-cubic", "dislocation": "90° Shockley partial", "burgers_vector": "1/6⟨112⟩, 2.32 Å long", "line": "⟨110⟩", "glide_plane": "{111}", "form": "glide set, with the double-period reconstruction", "defect": "Au in place of Ge", "series": ["Substitutes for Ge, and its vacancy, at the 90° Shockley partial (double period) in Ge, by defect", "Au in place of Ge at the dislocations of Ge, by dislocation", "Substitutional Au at the 90° Shockley partial (double period) in diamond-cubic elements, by host"], "definition": "The defect's energy in the perfect crystal less that at its best place found at the core, each over the same cell without it, so that a positive value means attraction. The defect is defined by the atoms added and removed, and may take any shape. The main value has the Fermi level at the middle of each method's own gap, and on each side the charge that HSE06 makes stable there, among those found. The cores' own bands keep their filling.", "cell": "A periodic cell of 576 atoms, 16.1 Å long along the line, has two straight dislocations of opposite sign, joined by a ribbon of intrinsic stacking fault. Each lies 20 Å from the nearest other, and the cell was strained to cancel its mean stress, except along the line. One dislocation takes the defect.", "method": "Plane-wave PAW DFT in our DFT code, at 0 K, with no vibrations or spin–orbit coupling. Every run has a cutoff of 330 eV (the middle of its fade, and below the program's default for many elements), with our DFT code's larger frozen core for Ge, and Gaussian smearing of 0.01 eV. r²SCAN relaxed the structures, at its own lattice. The values in HSE06 and a dielectric-dependent r²SCAN hybrid (5.6% exact exchange, which is 1/ε∞ in r²SCAN) are single points on those. Each supercell's energy follows our DFT code's search for lower electronic states, magnetic ones included. The reference is a perfect supercell of 576 atoms with the same length along the line. Forces are under 0.02 eV/Å, at the k-point (¼, ¼, ¼). Charged cells have Kumagai and Oba's correction, with r²SCAN's static permittivity (a mean of 17.7), and the two cells are aligned by the potential at the atoms farthest from the cores. A charge counts only where our own test finds its carriers bound to the defect, and not spread through the cell or along a core. A carrier that only a hybrid's own relaxation would trap is missed.", "search": "At the core the learned potential PET-MAD made 79 relaxations, from unlike sites and from random leaps. At each charge of the main search another learned potential relaxed 59 starts. DFT relaxed 19 structures: the lowest of those and some sites picked for their strain or bonding, and at other charges its own lowest and some with a bond opened. The perfect crystal was searched likewise, with 10 in DFT.", "known_errors": "This kind of calculation missed its small check against measurements. In Si, r²SCAN binds neutral O 44% and neutral B 90% more strongly than measured, and neutral Au 53% more weakly, though measurements average over sites. A weaker check of sites, mostly against images of nitride alloys, passed with 9 of 10: in eight cases in GaN, AlN and diamond (four from one experiment) r²SCAN puts the solute on the observed side of the core, as its size alone would, and in GaN it picks the dislocation that gathers more Al, but not the one that gathers more Mg. Binding energies in other hosts, and the charge levels, are unchecked. In 15 repeats, a cell with 1.8 times the atoms changed r²SCAN's binding by 0.025 eV (3%) on average, and by up to 0.08 eV (20%) for a charged dopant in GaAs. In 5, a longer line changed it by 0.016 eV (1%) on average. In 29 random cases, two searches from different seeds, one twice as wide and neither with exchanges of atoms, gave main values within 0.05 eV in 25. For a vacancy and an interstitial in SiC they differed by 0.6 and 0.7 eV (19 and 66%). In 6 cases the energy at some charge differed by over 0.1 eV, so the other charges and the levels are less sure. On 67 bindings in 14 semiconductors, r²SCAN in VASP differed by 0.024 eV (2%) on average, and at most by 0.18 eV (43%), for Cu in InP. That leaves out five in which VASP ended in another spin state, and those in which it gave no value. In 58 tests of r²SCAN, PBEsol and RPBE on small cells, these settings gave forces within 0.5% of those at 600 eV with the default cores.", "doubts": ["Some of these results are doubtful; see the notes after them."], "charge": {"at_the_core": -1, "in_the_perfect_crystal": -1}, "binding_energy_eV": {"r²SCAN": 1.29, "HSE06": 1.42, "dielectric-dependent r²SCAN hybrid": 1.35}, "agreement": "All find attraction. They span 0.13 eV, or 10% of their mean size.", "by_charge": {"+3": {"r²SCAN at the core": "leaves holes in a band", "r²SCAN in the perfect crystal": "leaves holes in a band"}, "+2": {"r²SCAN at the core": "not calculated", "r²SCAN in the perfect crystal": "4 Ge at 2.47–2.48 Å, 1.0 μB, and metastable, as freeing carriers to a band gains 0.11 eV"}, "+1": {"r²SCAN at the core": "4 Ge at 2.48–2.57 Å, 0.0 μB, but not stable while the clean core is neutral, so the core itself may hold these carriers", "r²SCAN in the perfect crystal": "4 Ge at 2.46–2.48 Å, 0.0 μB"}, "0": {"r²SCAN at the core": "4 Ge at 2.47–2.56 Å, 1.0 μB, but not stable while the clean core is neutral, so the core itself may hold these carriers", "r²SCAN in the perfect crystal": "4 Ge at 2.46–2.47 Å, 1.0 μB"}, "−1": {"r²SCAN at the core": "4 Ge at 2.44–2.50 Å, 0.0 μB", "r²SCAN in the perfect crystal": "4 Ge at 2.45 Å, 0.0 μB", "binding_eV": {"r²SCAN": 1.29, "HSE06": 1.42}}, "−2": {"r²SCAN at the core": "not calculated", "r²SCAN in the perfect crystal": "4 Ge at 2.43–2.44 Å, 1.0 μB, and metastable, as freeing carriers to a band gains 0.09 eV"}, "−3": {"r²SCAN at the core": "not calculated", "r²SCAN in the perfect crystal": "4 Ge at 2.41 Å, 0.0 μB, and metastable, as freeing carriers to a band gains 0.33 eV"}}, "charge_levels": {"about": "Transitions between the charges that count, in eV above the perfect crystal's valence edge, so with no shallow, hydrogen-like ones. HSE06 has only the charges that r²SCAN makes stable in or near its gap, at the core or in the crystal. The core's are given only within the window in which the clean core stays neutral, as judged by the clean array's bands and by opening a bond to trap two carriers.", "r²SCAN": {"crystal's_gap": 0.34, "in_the_perfect_crystal": {"+1/0": 0.05, "0/−1": 0.14}, "window": [0.02, 0.24], "at_the_core": "none found", "binding_eV_with_the_Fermi_level_at_the_window's_ends": [1.14, 1.29]}, "HSE06": {"crystal's_gap": 0.77, "in_the_perfect_crystal": {"+1/0": 0.11, "0/−1": 0.22, "−1/−2": 0.61, "−2/−3": 0.77}, "window": [0.04, 0.61], "at_the_core": "none found", "binding_eV_with_the_Fermi_level_at_the_window's_ends": [1.17, 1.42]}}, "by_place": {"about": "r²SCAN's binding at each unlike place that it relaxed, with the charge −1 there and in the perfect crystal.", "columns": ["x from the core's middle (Å)", "y", "the clean site's volume (% over the crystal's)", "nearest atoms", "binding (eV)"], "rows": [[0.9, 0.4, 2.6, "4 Ge at 2.44–2.50 Å", 1.29], [-0.6, 0.3, 2.5, "4 Ge at 2.44–2.50 Å", 1.22], [0.2, 2.7, 7.2, "4 Ge at 2.49–2.50 Å", 1.02], [0.8, -0.6, 1.5, "4 Ge at 2.46–2.53 Å", 0.89], [0.7, -0.5, 0.6, "4 Ge at 2.44–2.57 Å", 0.83], [-0.4, -0.5, 1.5, "4 Ge at 2.43–2.57 Å", 0.79], [2.3, 3.5, 7.2, "4 Ge at 2.49–2.51 Å", 0.68], [-9.2, 9.4, 0.2, "4 Ge at 2.45 Å", 0.09, "between the dislocations"], [-2.2, -4.0, -5.8, "4 Ge at 2.41–2.45 Å", -0.15]]}, "structures_in_r²SCAN": {"about": "Of the main states. Atoms are given in Å from the guest, with z along the line, and at the core y normal to {111}. The crystal's nearest neighbours are 2.46 Å apart. A Löwdin charge depends on its basis, and suits only a comparison of the two places.", "clean_core": {"period_ang": 8.03, "in_8.03_ang_of_line": {"rings_of_3_4_5_or_7_atoms": {"5": 4, "7": 8}, "atoms_without_their_four_usual_neighbours": {}}, "shortest_and_longest_bonds_ang": {"Ge–Ge": [2.4, 2.58]}, "least_and_greatest_bond_angle_deg": [94, 134]}, "at_the_core": {"ang_from_the_core's_middle": 1.0, "side": "level with its middle", "clean_site's_Voronoi_volume_percent_over_the_crystal's": 2.6, "clean_site's_neighbours": {"Ge": 4}, "electron's_potential_energy_at_the_clean_site_over_the_far_atoms'_eV": 0.01, "nearest_atoms": "4 Ge at 2.44–2.50 Å", "ang_off_its_site": 0.04, "host_atoms_that_moved_over_0.3_bonds": 0, "Lowdin_charge_e": 0.7, "moment_added_to_the_cell_muB": 0.0, "charge_correction_eV": 0.04, "atoms": ["Au 0.00 0.00 0.00", "Ge -1.19 -0.95 -1.91", "Ge -0.85 2.30 -0.32", "Ge 2.20 -1.07 -0.47", "Ge 0.02 -0.92 2.32", "Ge 1.56 3.15 -0.42", "Ge 3.38 -0.10 1.45", "Ge -3.54 -1.00 -0.72", "Ge -0.64 -3.28 1.73", "Ge 3.09 -0.13 -2.56", "Ge 2.86 2.35 1.55", "Ge -0.74 -3.37 -2.31", "Ge -2.04 3.23 1.62", "Ge 2.26 -1.07 3.38", "Ge 0.35 -4.23 -0.31", "Ge -1.47 -0.07 4.02", "Ge 2.63 -3.45 -0.43", "Ge 2.82 2.36 -2.44"]}, "in_the_perfect_crystal": {"nearest_atoms": "4 Ge at 2.45 Å", "ang_off_its_site": 0.02, "host_atoms_that_moved_over_0.3_bonds": 0, "Lowdin_charge_e": 0.72, "moment_added_to_the_cell_muB": 0.0, "charge_correction_eV": 0.05, "atoms": ["Au 0.00 0.00 0.00", "Ge -2.24 -0.98 0.00", "Ge 0.19 2.44 0.00", "Ge 1.07 -0.75 -2.07", "Ge 1.07 -0.75 2.08", "Ge -1.08 3.24 1.97", "Ge -1.08 3.24 -1.97", "Ge -3.41 -0.06 -1.97", "Ge -3.42 -0.06 1.97", "Ge 1.15 -3.22 -2.01", "Ge 1.15 -3.22 2.02", "Ge 3.42 -0.01 2.02", "Ge 3.42 0.00 -2.02", "Ge 0.02 -0.01 -4.11", "Ge 0.02 -0.01 4.11", "Ge -2.37 -3.39 0.00", "Ge 2.41 3.36 0.00"]}}, "notes_on_the_results": {"doubts": ["Our DFT code warned of gap_may_close in HSE06 and the dielectric-dependent r²SCAN hybrid."]}, "run_times": ["r²SCAN relaxation of the host alone in the dipole's cell, with a search for lower electronic states, in our DFT code (576 atoms): 376 s on 32 vCPUs (AMD EPYC).", "a search of a defect's sites and shapes, with the learned potential PET-MAD, 2 runs (576 atoms): 225 to 350 s each on 16 vCPUs (AMD EPYC).", "r²SCAN relaxation of the defect in the dipole's cell, with a search for lower electronic states, in our DFT code, 19 runs (576 atoms): 36 to 71 s each on one H100.", "relaxations with a learned potential, and not DFT, 11 runs (576 atoms): 3 to 20 s each on one shared H100.", "r²SCAN relaxation of the host after the guest has left, in the dipole's cell, with a search for lower electronic states, in our DFT code, 4 runs (576 atoms): 27 to 34 s each on one H100.", "HSE06 single point of the defect in the dipole's cell, with a search for lower electronic states, in our DFT code, 2 runs (576 atoms): 58 to 59 s each on one H100.", "HSE06 single point of the host alone in the dipole's cell, with a search for lower electronic states, in our DFT code (576 atoms): 48 s on one H200.", "r²SCAN relaxation of carriers that the clean core traps, in the dipole's cell, with a search for lower electronic states, in our DFT code, 2 runs (576 atoms): 417 to 443 s each on 32 vCPUs (AMD EPYC).", "dielectric-dependent r²SCAN hybrid single point of the defect in the dipole's cell, with a search for lower electronic states, in our DFT code (576 atoms): 71 s on one H100.", "dielectric-dependent r²SCAN hybrid single point of the host alone in the dipole's cell, with a search for lower electronic states, in our DFT code (576 atoms): 61 s on one H200.", "r²SCAN relaxation of the host alone in the perfect supercell, with a search for lower electronic states, in our DFT code (576 atoms): 359 s on 32 vCPUs (AMD EPYC).", "r²SCAN relaxation of the defect in the perfect supercell, with a search for lower electronic states, in our DFT code, 10 runs (576 atoms): 40 to 58 s each on one H100.", "HSE06 single point of the defect in the perfect supercell, with a search for lower electronic states, in our DFT code, 6 runs (576 atoms): 57 to 80 s each on one H100.", "HSE06 single point of the host alone in the perfect supercell, with a search for lower electronic states, in our DFT code (576 atoms): 46 s on one H200.", "dielectric-dependent r²SCAN hybrid single point of the defect in the perfect supercell, with a search for lower electronic states, in our DFT code (576 atoms): 69 s on one H100.", "dielectric-dependent r²SCAN hybrid single point of the host alone in the perfect supercell, with a search for lower electronic states, in our DFT code (576 atoms): 62 s on one H200."]}